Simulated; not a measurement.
{"formula": "MnHBr4", "space_group": "P-1", "property": "orbital make-up of the electronic states", "method": {"name": "r²SCAN+U+rVV10 (U = 1.7 eV on Mn), with Löwdin's projections of the states", "program": "our DFT code", "known_error": "In our tests on eleven compounds of Cr to Ni, VASP's U, which acts on other orbitals than our DFT code's, gave the d states 1 to 9 points more of the valence edge, in one made the lowest empty state another band's, and moved the d states' centre up by up to 0.4 eV and the anion's p down by up to 0.6 in the five where those were compared, while another choice of orbitals often changes a share by 10 to 60% of itself."}, "notes": ["Our DFT code projects the states on free atoms' orbitals, made orthogonal by Löwdin's method, and our own script averages over energy, so counts and shares are approximate.", "A shell's centre is the mean energy of the middle 80% of its filled states, over all its element's atoms, and its marks are the means around their 10% and 90% points. Its count includes its share of the bonds, so a formally empty shell has one too.", "Energies are from the valence-band top, and states are counted down to −12 eV, or −17 for Br 4p. A shell may have gaps between its marks, so its centre is a mean and needn't be a level. Weight in a distant band can pull a mark far out, and the centre too.", "The U lowers the filled states of the shell that it acts on and raises the empty ones, so these figures depend on its size.", "The shares of the highest filled and the lowest empty state are means over any states that are degenerate with them. Those within 0.3 eV can differ, since a flatter band nearby can outweigh that state.", "The rest of the states lies in shells that aren't named, such as most elements' outer s, or in no orbital, as between the atoms. Most metals' empty p shells aren't projected on, so their neighbours' counts and shares take in part of that weight.", "These states are calculated without spin–orbit coupling, which would split Br 4p.", "The remaining notes are on the crystal's structure and ground state.", "In our tests on five chlorides and bromides, the gap in r²SCAN with a U was up to 1.5 eV too narrow.", "r²SCAN+U+rVV10 can choose the wrong magnetic order, or give one to a crystal that really has none."], "caution": "The crystal's structure or ground state is in some doubt; see the notes after the results.", "structure": {"cell": {"a": 6.1, "b": 6.407, "c": 7.791, "alpha": 86.12, "beta": 86.53, "gamma": 87.37}, "sites": [["Mn", "2i", 0.0108, 0.2561, 0.377], ["H", "2i", 0.4524, 0.7819, 0.8556], ["Br", "2i", 0.2324, 0.4321, 0.63], ["Br", "2i", 0.2361, 0.9219, 0.3905], ["Br", "2i", 0.2491, 0.9183, 0.8743], ["Br", "2i", 0.2534, 0.4033, 0.1465]], "relaxed_in": "r²SCAN+U+rVV10 (U = 1.7 eV on Mn)", "starting_structure": "a calculated one from the Alexandria database"}, "values": {"filled_shells": {"Mn 3d": {"electrons_per_atom": 5.2, "centre_eV": -3.79, "lower_mark_eV": -4.6, "upper_mark_eV": -1.6}, "H 1s": {"electrons_per_atom": 0.6, "centre_eV": -5.15, "lower_mark_eV": -5.4, "upper_mark_eV": -4.0}, "Br 4p": {"electrons_per_atom": 5.4, "centre_eV": -1.89, "lower_mark_eV": -4.3, "upper_mark_eV": -0.4}}, "shares_within_0.3_eV_of_the_valence_band_top_percent": {"Br 4p": 94, "Mn 3d": 6, "the rest": 1}, "shares_within_0.3_eV_of_the_conduction_band_bottom_percent": {"Br 4p": 70, "Mn 3d": 28, "the rest": 2}, "shares_of_the_highest_filled_state_percent": {"Br 4p": 94, "Mn 3d": 6}, "shares_of_the_lowest_empty_state_percent": {"Br 4p": 69, "Mn 3d": 30, "the rest": 2}}, "ground_state": {"method": "r²SCAN+U+rVV10", "program": "our DFT code", "energy_above_hull_meV_per_atom": 62, "magnetic_order": "antiferromagnetic"}, "repeats": [{"of": "the analysis of the shells", "report": ["Our own script projected VASP's r²SCAN+U+rVV10 states of our DFT code's structure on free atoms' orbitals, made orthogonal by Löwdin's method, so counts and shares are approximate.", "VASP can't search for the lowest filling of the d orbitals, so it was started from the one that our DFT code found, and kept that.", "Filled states per atom, of the shells that this analysis covers, with their centre, and in brackets their mean energies around the 10% and the 90% mark: Mn 3d, 5.1 electrons at −3.55 eV (−4.47 to −1.51); H 1s, 0.6 electrons at −5.15 eV (−5.39 to −3.99); Br 4p, 5.4 electrons at −1.90 eV (−4.31 to −0.40).", "Energies are from the valence-band top, and states are counted down to −12 eV, or −17 for Br 4p. A shell may have gaps between its marks, and a little weight in a distant band can pull either one far out.", "VASP's U acts on other orbitals than our DFT code's. In our tests on eleven crystals it gave the metal's d states 1 to 9 percentage points more of the valence edge, and in one the lowest empty state was another band's. It put the d states' centre up to 0.4 eV higher in the five where that was compared, and in two of those the anion's p centre 0.3 to 0.6 eV lower."]}, {"of": "the analysis of the band edges", "report": ["Our own script projected VASP's r²SCAN+U+rVV10 states of our DFT code's structure on free atoms' orbitals, made orthogonal by Löwdin's method, so counts and shares are approximate.", "VASP can't search for the lowest filling of the d orbitals, so it was started from the one that our DFT code found, and kept that.", "States within 0.3 eV of the valence-band top: 93% Br 4p and 6% Mn 3d. The highest filled state itself is 93% Br 4p and 6% Mn 3d.", "States within 0.3 eV of the conduction-band bottom: 67% Br 4p and 31% Mn 3d. The lowest empty state itself is 65% Br 4p and 33% Mn 3d.", "The analysis covers only Mn 3d, H 1s and Br 4p, so any other shell, such as the s of Mn, counts among the other orbitals, however large its part.", "VASP's U acts on other orbitals than our DFT code's. In our tests on eleven crystals it gave the metal's d states 1 to 9 percentage points more of the valence edge, and in one the lowest empty state was another band's. It put the d states' centre up to 0.4 eV higher in the five where that was compared, and in two of those the anion's p centre 0.3 to 0.6 eV lower."]}], "notes_on_the_results": {"notes": ["The remaining notes are on the crystal's structure and ground state.", "The crystal's relaxation began in space group C2/c with 12 atoms in the primitive cell, and didn't keep that symmetry.", "Against the structure on which the magnetic orders were first compared, the lowest one's relaxation strains the crystal by up to 19.3% and shifts atoms by up to 1.10 Å.", "The electrons with a U may settle in several states, and this is the lowest that a search found in this cell."]}, "run_times": {"this_property": ["Our DFT code, r²SCAN+U+rVV10 single point with density of states (48 atoms, 36 k-points, 175-point k-mesh for the density of states, spin-polarised): 40 min on 16 vCPUs (Intel Xeon)."]}}